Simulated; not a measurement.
{"formula": "Na3Bi2SbTe6", "space_group": "C2/m", "property": "orbital make-up of the electronic states", "method": {"name": "r²SCAN+rVV10, with Löwdin's projections of the states", "program": "our DFT code", "known_error": "In our tests on 61 crystals, our DFT code and VASP agreed within 0.05 eV on a centre and 1 point on a share nine times in ten, but another choice of orbitals often changes a share by 10 to 60% of itself, and typically moves a centre by 0.1 eV, or by 0.3 for an early metal's d and 0.7 for a metal's p."}, "notes": ["Our DFT code projects the states on free atoms' orbitals, made orthogonal by Löwdin's method, and our own script averages over energy, so counts and shares are approximate.", "A shell's centre is the mean energy of the middle 80% of its filled states, over all its element's atoms, and its marks are the means around their 10% and 90% points. Its count includes its share of the bonds, so a formally empty shell has one too.", "Energies are from the valence-band top, and states are counted down to −17 eV. A shell may have gaps between its marks, so its centre is a mean and needn't be a level. Weight in a distant band can pull a mark far out, and the centre too.", "The shares of the highest filled and the lowest empty state are means over any states that are degenerate with them. Those within 0.3 eV can differ, since a flatter band nearby can outweigh that state.", "The rest of the states lies in shells that aren't named, such as most elements' outer s, or in no orbital, as between the atoms. Most metals' empty p shells aren't projected on, so their neighbours' counts and shares take in part of that weight.", "These states are calculated without spin–orbit coupling, which would split Bi 6p, Sb 5p and Te 5p, and could mix or swap the make-up of the band edges.", "The remaining notes are on the crystal's structure and ground state.", "The ground state's two gaps alone don't show whether spin–orbit coupling has inverted the bands.", "Without spin–orbit coupling, the gap in r²SCAN+rVV10 of a compound of Pb, Bi or Po can be far wider than the real one, as it is in PbTe and Bi₂Te₃.", "With spin–orbit coupling a gap in r²SCAN+rVV10 is usually too narrow, unless the bands are inverted, so it needn't be nearer the real one than the gap without."], "values": {"filled_shells": {"Bi 6s": {"electrons_per_atom": 2.0, "centre_eV": -10.51, "lower_mark_eV": -12.5, "upper_mark_eV": -4.0}, "Bi 6p": {"electrons_per_atom": 2.5, "centre_eV": null, "lower_mark_eV": null, "upper_mark_eV": -1.8}, "Sb 5s": {"electrons_per_atom": 2.0, "centre_eV": -8.29, "lower_mark_eV": -11.5, "upper_mark_eV": -0.9}, "Sb 5p": {"electrons_per_atom": 2.6, "centre_eV": null, "lower_mark_eV": null, "upper_mark_eV": -1.9}, "Te 5s": {"electrons_per_atom": 1.8, "centre_eV": -10.41, "lower_mark_eV": -11.8, "upper_mark_eV": -7.9}, "Te 5p": {"electrons_per_atom": 4.6, "centre_eV": -1.85, "lower_mark_eV": -4.0, "upper_mark_eV": -0.5}}, "shares_within_0.3_eV_of_the_valence_band_top_percent": {"Te 5p": 83, "Sb 5s": 11, "Bi 6s": 3, "Bi 6p": 1, "the rest": 2}, "shares_within_0.3_eV_of_the_conduction_band_bottom_percent": {"Bi 6p": 39, "Sb 5p": 20, "Te 5p": 16, "Te 5s": 16, "the rest": 9}, "shares_of_the_highest_filled_state_percent": {"Te 5p": 83, "Sb 5s": 13, "Bi 6s": 1, "the rest": 2}, "shares_of_the_lowest_empty_state_percent": {"Bi 6p": 43, "Sb 5p": 22, "Te 5s": 21, "Te 5p": 5, "the rest": 9}}, "structure": {"cell": {"a": 7.672, "b": 13.288, "c": 7.932, "beta": 108.79}, "sites": [["Na", "2a", 0, 0, 0], ["Na", "4g", 0, 0.3311, 0], ["Bi", "4h", 0, 0.1662, 0.5], ["Sb", "2d", 0, 0.5, 0.5], ["Te", "4i", 0.2521, 0, 0.7385], ["Te", "8j", 0.2431, 0.3363, 0.7384]], "relaxed_in": "r²SCAN+rVV10", "starting_structure": "a calculated one from the Alexandria database"}, "ground_state": {"method": "r²SCAN+rVV10", "program": "our DFT code", "energy_above_hull_meV_per_atom": 1, "magnetic_order": "none"}, "notes_on_the_results": {"notes": ["Part of Bi 6p lies far down, among the s bands, which pull its lower mark down to −8.9 eV, and can pull its centre too, which comes out at −3.47 eV, so neither is given as a value.", "Part of Sb 5p lies far down, among the s bands, which pull its lower mark down to −8.7 eV, and can pull its centre too, which comes out at −3.57 eV, so neither is given as a value."]}, "run_times": {"this_property": ["Our DFT code, r²SCAN+rVV10 single point with density of states (12 atoms, 4×4×4 k-mesh, 648-point k-mesh for the density of states): 23 s on 16 vCPUs (AMD EPYC)."]}}